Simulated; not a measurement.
{"formula": "InSn4", "space_group": "Cmmm", "property": "Bader charges", "method": {"name": "r²SCAN, with Bader's analysis of the density", "program": "our DFT code", "known_error": "In our tests on over 100 crystals, our DFT code's and VASP's mean charges of an element differed by 0.01 e in the median, and by about 0.3 e at most, in perchlorates, where our DFT code's match a calculation with all the electrons."}, "notes": ["A Bader charge is not an oxidation state: in a salt it's usually smaller, and in an alloy it also counts how the atoms share the space.", "Our own script averages the atoms' charges, and gives any maximum of the density on a bond between two like atoms of a non-metal or metalloid to those atoms.", "Electrons between the atoms, as in an electride, count as an atom's unless the density has a maximum there.", "The values leave out spin–orbit coupling.", "The remaining notes are on the crystal's structure and ground state.", "r²SCAN puts grey tin, the reference for Sn, about 0.1 eV per atom too far below white tin, the metal (against the real difference in Mehl et al., arXiv:2010.07168). So a metal's formation energy can be about 0.1 eV too high for each Sn atom, as our fit to measured intermetallics also finds, with a wide scatter. That changes its energy above the hull only where elemental Sn is a competing phase."], "structure": {"cell": {"a": 3.225, "b": 28.01, "c": 3.032}, "sites": [["In", "2a", 0, 0, 0], ["Sn", "4i", 0, 0.2, 0], ["Sn", "4i", 0, 0.3997, 0]], "relaxed_in": "r²SCAN", "starting_structure": "a calculated one from the Alexandria database"}, "values": {"mean_charges_e": {"In": 0.06, "Sn": -0.02}, "mean_basin_volumes_Å3": {"In": 26.5, "Sn": 27.6}}, "ground_state": {"method": "r²SCAN", "program": "our DFT code", "energy_above_hull_meV_per_atom": 108, "magnetic_order": "none"}, "run_times": {"this_property": ["Our DFT code, r²SCAN single point with Bader charges (5 atoms, 720 k-points): 39 s on 4 vCPUs (Intel Xeon)."]}}